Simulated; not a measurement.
{"formula": "Y2(CN2)NBr", "space_group": "Cmmm", "property": "electric field gradients and quadrupole couplings", "method": {"name": "r²SCAN", "program": "dft", "known_error": "In our tests on 74 crystals, 83 quadrupole couplings of various elements lay typically 10% from the measured ones, and within 25% four times in five, though small ones can be far off."}, "notes": ["The gradients are for atoms at rest. Vzz is the tensor's principal value of largest size. A coupling is the size of eQVzz/h, for the isotope's tabulated quadrupole moment Q (Stone, IAEA, INDC(NDS)-0833, 2021). A site's number counts its element's sites in the structure's order.", "The remaining notes are on the crystal's structure and ground state.", "The gap in r²SCAN is typically 20 to 30% too narrow, by our tests."], "caution": "Some of these results are doubtful; see the notes after them.", "structure": {"cell": {"a": 9.224, "b": 13.118, "c": 3.73}, "sites": [["Y", "4g", 0.2206, 0, 0], ["Y", "4j", 0, 0.3681, 0.5], ["C", "4e", 0.25, 0.25, 0], ["N", "4h", 0.3458, 0, 0.5], ["N", "8p", 0.1689, 0.324, 0], ["Br", "4j", 0, 0.1267, 0.5]], "relaxed_in": "r²SCAN", "starting_structure": "a calculated one, made by putting other elements into a structure from the Materials Project or the Crystallography Open Database and relaxing it with the learned potential PET-OMat"}, "values": {"sites": {"Y1": {"Vzz_1e21_V_per_m2": -13.9, "asymmetry": 0.04}, "Y2": {"Vzz_1e21_V_per_m2": 6.71, "asymmetry": 0.82}, "C": {"Vzz_1e21_V_per_m2": -4.11, "asymmetry": 0.02}, "N1": {"Vzz_1e21_V_per_m2": 1.12, "asymmetry": 0.15, "isotope": "14N", "quadrupole_coupling_size_MHz": 0.553, "highest_NQR_line_MHz": 0.435}, "N2": {"Vzz_1e21_V_per_m2": 1.79, "asymmetry": 0.22, "isotope": "14N", "quadrupole_coupling_size_MHz": 0.882, "highest_NQR_line_MHz": 0.71}, "Br": {"Vzz_1e21_V_per_m2": -2.21, "asymmetry": 0.62, "Vzz_axis": "along a", "isotope": "79Br", "quadrupole_coupling_size_MHz": 16.5, "highest_NQR_line_MHz": 8.78}}}, "ground_state": {"method": "r²SCAN", "program": "dft", "energy_above_hull_meV_per_atom": 0, "magnetic_order": "none"}, "notes_on_the_results": {"notes": ["By Löwdin's projections, Br's p orbital along the axis of Vzz holds 1.83 electrons, and the two across it 1.82 each on average. These counts move charge from anions to cations, so they compare only between sites with like neighbours, and to about 0.03 electron. In our tests an imbalance of under 0.2 electron followed the gradient poorly.", "Where the asymmetry is near 1, Vzz's sign and axis say little."]}, "run_times": {"this_property": ["r²SCAN single point with electric field gradients (14 atoms, 168 k-points): 7 s on 4 vCPUs (AMD EPYC).", "r²SCAN single point (14 atoms, 168 k-points): 8 s on 4 vCPUs (AMD EPYC).", "Together these used 60 vCPU-seconds."]}}